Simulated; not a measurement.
{"formula": "Ta5Rh", "space_group": "Cmmm", "property": "plasma frequency and Fermi velocity", "method": {"name": "r²SCAN", "program": "The DFT code and BoltzTraP2 26.3.1", "known_error": "In our tests on 28 metals, its plasma frequencies missed the measured ones by 13% in the median and were mostly too high, most of all in the magnets Fe and FeSn, at 1.7 and 2.6 times the measured."}, "notes": ["BoltzTraP2 interpolated the bands from 864 irreducible k-points. The sums over the Fermi surface are at 300 K, without spin–orbit coupling. The plasma frequency is Drude's, unscreened. All electrons are taken to have one mean free path λ, which isn't calculated. Correlations that make electrons heavier are left out."], "caution": "The crystal's structure or ground state is in some doubt; see the notes after the results.", "values": {"plasma_frequency_eV": 5.08, "rms_fermi_velocity_1e5_m_per_s": 5.12, "resistivity_times_mean_free_path_1e-16_ohm_m2": 10.7, "lowest_plasma_frequency_eV": 3.91, "highest_plasma_frequency_eV": 5.9, "resistivity_times_mean_free_path_along_best_axis_1e-16_ohm_m2": 8.0, "resistivity_times_mean_free_path_along_worst_axis_1e-16_ohm_m2": 16.7}, "structure": {"cell": {"a": 3.275, "b": 13.636, "c": 4.614}, "sites": [["Ta", "2a", 0, 0, 0], ["Ta", "4i", 0, 0.3333, 0], ["Ta", "4j", 0, 0.1631, 0.5], ["Rh", "2c", 0.5, 0, 0.5]], "relaxed_in": "r²SCAN", "starting_structure": "a calculated one from the Alexandria database"}, "ground_state": {"method": "r²SCAN", "program": "dft", "energy_above_hull_meV_per_atom": 32, "magnetic_order": "none"}, "notes_on_the_results": {"notes": ["The plasma frequency is 5.90 eV along a, 5.23 along c and 3.91 along b, with a root mean square of 5.08. On their own k-mesh, these sums have 0.65 states per eV and atom at the Fermi level.", "The resistivity times λ is 8.00 × 10⁻¹⁶ Ω m² along a, 10.5 along c and 16.7 along b, with a harmonic mean of 10.7.", "The remaining notes are on the crystal's structure and ground state.", "The crystal lies 32 meV per atom above another structure of this formula, one from Alexandria in space group C2/m."]}, "run_times": {"this_property": ["r²SCAN single point with band energies (6 atoms, 450 k-points, bands at 144 k-points): 19 s on 4 vCPUs (Intel Xeon).", "r²SCAN single point with band energies, 4 runs (6 atoms, 450 k-points): from 7 s (bands at 342 k-points) to 10 s (bands at 864 k-points) on 16 vCPUs (AMD EPYC), summing to 32 s.", "BoltzTraP2, band interpolation and Boltzmann transport, 3 runs (6 atoms, 7 bands): from 6 s (144 irreducible k-points) to 10 s (864 irreducible k-points) on 4 vCPUs, summing to 23 s.", "Together these used 11 vCPU-minutes."]}}